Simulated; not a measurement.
{"film": "amorphous InGaZnO₄ (cooled at 3 K/ps)", "defect": "an oxygen vacancy", "method": "Plane-wave PAW DFT in VASP 6.6.1, with the potentials In_d, Ga_d_GW, Zn, O and H, at 450 eV, in a periodic amorphous cell of about 72 metal atoms, made self-consistent at the one k-point (¼, ¼, ¼). Each run begins with a rough one in PBEsol, which in a charged cell gives a BRMIX warning, as it starts from neutral atoms. Every run is a single point at a structure that r²SCAN relaxed in our DFT code, in a cell that a learned potential had quenched. A defect's structure is a minimum from a search about one site. It needn't be the lowest there, nor its charge the stable one. The cell has one defect for about 100 O, and a uniform background cancels any charge. Its O are matched to the perfect film's by the least movement, which also names any vacant site, and a distance from the defect is from the nearest of that site and its H. r²SCAN and LAK are meta-GGAs, and HSE06 is a screened hybrid. A quadrupole coupling, as NMR sees it, is C_Q = eQV_zz/h, where V_zz is the largest principal value in size of the electric field gradient at the nucleus, with the atoms at rest and no spin. η is that tensor's asymmetry, from 0 to 1, and near 1 the sign of C_Q means little. Q is 2.85783 for ²H, −25.58 for ¹⁷O, 772 for ¹¹⁵In, 107 for ⁷¹Ga and 122 for ⁶⁷Zn, in mb (Pyykkö, Mol. Phys. 116, 1328, 2018), the last good to 8%. The cores are frozen, so their polarisation is left out. The atoms described are any H, any hydroxyl's O, the nearest metal to any H on metal and, where electrons are trapped, the nearby metal or pair of metals whose spheres gain most s electrons in r²SCAN. Beside an H, those must also match the metals that hold the electrons in our DFT code. If that leaves no O or no metal, the most changed one is added, which is that within 4 Å whose 1s level the defect moves most, up or down. In, Ga and Zn count as bonded to O within 2.65, 2.35 and 2.5 Å, and to H within 2.45, 2.2 and 2.25, and H to O within 1.3.", "film's_making": "The film is modelled by 8 cubic, periodic and stoichiometric cells of 168 atoms, with no surface and no hydrogen of their own. A learned potential cooled each from a melt, at 3 K/ps from 1,900 to 700 K, at no pressure. r²SCAN relaxed the cells to zero pressure, though a cube keeps a shear stress of about 1 GPa, and aged them: it put a vacancy (neutral, and +2) or a proton at each O, or a hydride beside each metal atom, relaxed, undid that and relaxed again, and kept any form that was over 0.04 eV lower with no O–O or metal–metal bond. A wider search can still find lower ones. A sputtered or ALD film isn't made so, and its structure may differ.", "known_errors": "Against PySCF's r²SCAN with all electrons in 11 small molecules, the gradients at In, Ga and Zn were on average 10 to 12% too small with the usual potentials, and 2 to 4% with semicore ones, which free the next s and p shells. With either they were about 4% too small at O, and 3% too large at H. In four cells of amorphous InGaZnO₄, semicore potentials raised In's by 10%, Ga's by 9% and Zn's by 4%. No value here is corrected for that. In five defects' cells with the usual potentials, a cutoff of 600 eV or four k-points moved an element's in r²SCAN by under 1% on average. No larger cell was tried, and no second code has repeated a film.", "lab_check": "Against seven measured couplings of Zn, Ga and O in crystalline oxides and hydroxides, r²SCAN's median miss was 20%, which misses our bar of 15%, LAK's 20% and HSE06's 18%. r²SCAN's were 20 to 26% too small at three Ga, 43% at the one Zn, and up to 17% too large at three O. With semicore potentials, which we tried afterwards, its median miss was 18%. We found none at In or H, or in a film.", "series": "Quadrupole couplings: oxygen vacancies in amorphous InGaZnO₄ (cooled at 3 K/ps)", "cell": {"name": "cell 2, site 92", "atoms_with_no_defect": "In24 Ga24 Zn24 O96", "side_Å": 12.95, "film's_density_g/cm³": 5.88}, "charge": "+2", "metals_about_the_vacant_site_in_the_perfect_film": "In2Zn", "atoms_within_4_Å_of_the_defect_or_described_below,_by_their_numbers_in_this_cell,_xyz_in_Å": "the vacant site: 0.00 0.00 0.00; In 0: -1.15 -0.43 1.80; O 147: 0.98 0.94 -2.01; O 83: 0.14 1.43 2.04; Zn 56: -0.32 2.43 0.46; O 142: -2.19 -1.58 0.39; Ga 25: 2.36 1.49 -0.94; O 87: -2.66 0.94 1.18; O 107: 3.08 0.19 0.27; O 115: 0.40 -1.08 3.01; O 139: -1.75 2.73 -0.75; O 72: 1.55 2.97 -0.06; In 23: 0.89 -0.93 -3.11; O 86: 2.14 -1.88 -1.84; Zn 48: 1.52 0.51 3.07; Ga 45: 3.04 -1.65 -0.28; Ga 44: -3.50 -0.25 -0.02; O 96: -1.01 -1.59 -3.35; O 109: 2.56 -2.71 1.11; O 155: -0.49 -3.88 -0.10; O 85: -3.44 -0.32 -1.83", "nuclei": [{"nucleus": "¹⁷O of atom 83", "is": "the most changed O within 4 Å", "neighbours_(and_how_many_O_each_metal_has)": "Zn at 1.92 Å (4 O), Zn at 1.96 Å (4 O), In at 2.27 Å (5 O), In at 2.27 Å (6 O)", "from_the_defect_Å": 2.49, "in_the_perfect_film": "Zn at 1.91 Å (4 O), Zn at 1.97 Å (4 O), In at 2.08 Å (5 O), In at 2.56 Å (6 O)", "moved_from_there_Å": 0.26, "in_the_perfect_film_in_r²SCAN": {"C_Q_MHz": 3.48, "η": 0.94}, "C_Q_MHz": {"r²SCAN": 3.99, "LAK": -3.79, "HSE06": 4.21}, "η": {"r²SCAN": 0.97, "LAK": 0.96, "HSE06": 0.96}}, {"nucleus": "⁶⁷Zn of atom 56", "is": "the most changed metal within 4 Å", "neighbours": "O at 1.90, 1.92, 2.02 and 2.41 Å; nearest metal In at 3.01 Å", "from_the_defect_Å": 2.5, "in_the_perfect_film": "O at 1.95, 1.97, 1.99 and 2.07 Å; nearest metal Ga at 2.98 Å", "moved_from_there_Å": 0.52, "in_the_perfect_film_in_r²SCAN": {"C_Q_MHz": -19.6, "η": 0.8}, "C_Q_MHz": {"r²SCAN": 39.9, "LAK": 40.7, "HSE06": 40.3}, "η": {"r²SCAN": 0.79, "LAK": 0.78, "HSE06": 0.83}}], "other_atoms_within_4_Å": {"columns": "the atom (and its neighbours), its distance from the defect in Å, C_Q in MHz in the perfect film in r²SCAN, the same here in r²SCAN, LAK and HSE06, and η here in r²SCAN", "rows": ["In 0 (5 O, was 6 O) 2.17 316 -262 -258 -278 0.38", "O 147 (In2Ga) 2.43 5.61 4.50 4.07 4.75 0.59", "O 142 (InGa2) 2.73 5.08 5.60 5.24 5.82 0.27", "Ga 25 (4 O) 2.94 -12.2 -14.5 -14.4 -15.1 0.85", "O 87 (In3Ga) 3.06 -2.47 2.10 2.04 2.11 0.85", "O 107 (Ga3) 3.09 6.29 6.01 5.61 6.23 0.48", "O 115 (In2Zn2) 3.23 -2.40 -2.88 -2.68 -3.00 0.78", "O 139 (In3Zn) 3.33 -2.74 -3.03 -2.92 -3.03 0.31", "O 72 (GaZn3) 3.35 3.22 2.93 2.82 2.98 0.43", "In 23 (5 O, was 4 O) 3.37 -297 -304 -299 -321 0.98", "O 86 (In2Ga) 3.39 4.29 -4.04 -3.68 -4.26 0.92", "Zn 48 (4 O) 3.46 32.6 -29.1 -29.4 -30.7 0.69", "Ga 45 (4 O) 3.46 -16.4 -17.2 -17.4 -18.0 0.32", "Ga 44 (4 O) 3.51 19.1 23.7 23.9 24.5 0.63", "O 96 (In2Zn) 3.84 4.86 5.51 5.06 5.78 0.38", "O 109 (GaZn3) 3.89 -3.18 -3.40 -3.14 -3.58 0.84", "O 155 (InGaZn) 3.91 4.56 4.96 4.58 5.13 0.34", "O 85 (InGaZn) 3.91 4.94 4.81 4.47 5.03 0.35"]}, "run_times": ["r²SCAN ground state, with core levels and field gradients, in VASP, 2 runs (167 to 168 atoms): 451 to 777 s each on 16 vCPUs (AMD EPYC, Intel Xeon).", "LAK ground state, with core levels and field gradients, in VASP (167 atoms): 715 s on 16 vCPUs (Intel Xeon).", "HSE06 ground state, with core levels and field gradients, in VASP (167 atoms): 3,025 s on 16 vCPUs (AMD EPYC)."]}